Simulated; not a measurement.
{"material": "amorphous Hf₀.₇Si₀.₃O₂ on monolayer MoTe₂", "family": "amorphous insulators on monolayer channels", "design": {"channel": "MoTe2", "host": "Hf", "guest": "Si", "share": 0.3, "nitrogen": 0}, "what": "one cell of amorphous Hf₀.₇Si₀.₃O₂", "formula": "Hf24O68Si10", "method": "Quenched from the melt with the learned potential PET-MAD, which also gave the vibrations, and relaxed with its cell in r²SCAN (our DFT code). The gap with vibrations is from one snapshot, so its difference from the gap at rest is noisy. A gap is at Γ. It passes over one filled level for every 20 anions, and up to as many empty ones that are spread over fewer than ten atoms. The optical permittivity is from r²SCAN in VASP.", "check_against_measurements": {"summary": "This method failed its check, against 20 barriers for holes by photoemission on MoS₂ and WS₂ of one or more layers. A change of insulator was 1.31 eV off (root mean square), where 0.5 was allowed and predicting no change gives 1.28. The values were 1.0 eV off, and the worst, one each of TiO₂ and ZnO, 2.5 eV. Three changes of channel on silica were 0.95 eV off, against 0.57. Six conduction edges by internal photoemission were from 0.4 eV too low to 1.4 eV too high. These figures are from before hydrogen was tethered to the anions in the melt. The channel's gap, which the barrier for electrons subtracts, is unchecked, as are the density, the permittivity and the bonds.", "properties": {}}, "caveats": ["By our own rule, a cell is partly crystallised if its cations' strongest Bragg peak is over half a perfect crystal's. Glassy ones have 0.15 to 0.4 of it, and some lie between.", "The hybrid's gaps of these glasses can miss those of real films by about 2 eV either way. Silica's is 9.9 eV against a measured 8.9 (Afanas'ev and Stesmans, 2000)."], "quench_ps": 13.8, "partly_crystallised": false, "density_g_cm3": 6.984, "optical_permittivity_zz": 3.535, "gap_ev": {"r2scan": 4.729, "hse06": 5.846, "dielectric_dependent_pbe0": 6.926, "dielectric_dependent_pbe0_with_vibrations": 6.783}, "cations": {"Hf": {"anions_around": 6.167, "median_bond_angstrom": 2.094}, "Si": {"anions_around": 4.1, "median_bond_angstrom": 1.635}}, "largest_force_left_ev_angstrom": 0.032, "structure_from_learned_potential": {"lattice_angstrom": [[11.068, 0.0, 0.0], [0.0, 11.068, 0.0], [0.0, 0.0, 11.068]], "sites_fractional": [["O", 0.3453, 0.2072, 0.6653], ["Hf", 0.6396, 0.1635, 0.3484], ["Hf", 0.3357, 0.7493, 0.9618], ["Hf", 0.5701, 0.3522, 0.0897], ["O", 0.3103, 0.9403, 0.2569], ["O", 0.0672, 0.0964, 0.7609], ["O", 0.1404, 0.2956, 0.5963], ["Hf", 0.3322, 0.0516, 0.1141], ["Hf", 0.6373, 0.5904, 0.9176], ["Si", 0.5929, 0.3873, 0.7591], ["O", 0.8146, 0.87, 0.7904], ["O", 0.6528, 0.5089, 0.0767], ["Hf", 0.3596, 0.0339, 0.4016], ["Si", 0.0171, 0.42, 0.929], ["O", 0.245, 0.9771, 0.5335], ["O", 0.632, 0.253, 0.7278], ["O", 0.6751, 0.1848, 0.0486], ["O", 0.2415, 0.9022, 0.0155], ["Hf", 0.3491, 0.8731, 0.6564], ["O", 0.0555, 0.5501, 0.9975], ["Si", 0.0929, 0.217, 0.1163], ["Hf", 0.3845, 0.7425, 0.3043], ["O", 0.8542, 0.4896, 0.579], ["O", 0.4254, 0.8307, 0.8329], ["O", 0.9119, 0.0479, 0.9147], ["O", 0.4542, 0.3667, 0.4307], ["O", 0.0339, 0.4331, 0.7843], ["O", 0.4114, 0.3961, 0.1527], ["O", 0.6086, 0.5655, 0.5358], ["Hf", 0.6173, 0.8756, 0.8133], ["O", 0.5089, 0.99, 0.0907], ["O", 0.483, 0.597, 0.3148], ["Si", 0.9381, 0.1904, 0.3266], ["O", 0.6894, 0.2419, 0.4986], ["O", 0.4698, 0.4194, 0.6865], ["O", 0.7205, 0.049, 0.6608], ["O", 0.6875, 0.9859, 0.9655], ["Hf", 0.8275, 0.0673, 0.0758], ["O", 0.0342, 0.8353, 0.8751], ["O", 0.2236, 0.7522, 0.66], ["O", 0.9338, 0.2756, 0.4435], ["O", 0.6277, 0.3307, 0.2663], ["Hf", 0.8938, 0.9128, 0.4293], ["O", 0.2773, 0.0129, 0.76], ["O", 0.0206, 0.5399, 0.317], ["O", 0.0151, 0.2684, 0.2275], ["Hf", 0.1006, 0.0014, 0.9227], ["O", 0.7352, 1.0, 0.4012], ["O", 0.4447, 0.1521, 0.2651], ["Hf", 0.3409, 0.313, 0.2911], ["O", 0.9296, 0.7558, 0.3526], ["O", 0.6572, 0.7052, 0.761], ["Si", 0.7209, 0.1921, 0.6313], ["O", 0.544, 0.3925, 0.8988], ["O", 0.2791, 0.1937, 0.4401], ["O", 0.088, 0.5487, 0.5373], ["O", 0.8092, 0.166, 0.25], ["O", 0.2273, 0.4281, 0.3905], ["O", 0.5207, 0.0599, 0.8494], ["Hf", 0.7489, 0.6271, 0.6185], ["O", 0.7853, 0.9211, 0.1634], ["O", 0.0724, 0.3035, 0.9985], ["O", 0.6262, 0.7642, 0.9771], ["O", 0.4176, 0.7548, 0.1235], ["O", 0.8515, 0.6757, 0.9319], ["Hf", 0.8924, 0.0326, 0.7289], ["Hf", 0.6051, 0.4919, 0.3758], ["Hf", 0.6062, 0.8856, 0.4762], ["Si", 0.9132, 0.5788, 0.0269], ["O", 0.459, 0.6057, 0.9211], ["O", 0.2975, 0.3305, 0.8784], ["Hf", 0.3221, 0.3588, 0.5618], ["Si", 0.8984, 0.622, 0.3012], ["O", 0.2369, 0.1175, 0.966], ["Hf", 0.357, 0.4834, 0.8295], ["O", 0.2285, 0.6631, 0.357], ["Hf", 0.6213, 0.8522, 0.1306], ["O", 0.7565, 0.7929, 0.5261], ["O", 0.9458, 0.6809, 0.7164], ["Hf", 0.3625, 0.1662, 0.846], ["O", 0.4563, 0.1861, 0.0152], ["O", 0.5728, 0.825, 0.3019], ["Hf", 0.968, 0.3612, 0.5976], ["O", 0.2355, 0.622, 0.8678], ["O", 0.9659, 0.9565, 0.5871], ["O", 0.035, 0.0824, 0.0884], ["O", 0.7719, 0.5648, 0.3461], ["O", 0.528, 0.0572, 0.4591], ["O", 0.874, 0.442, 0.9771], ["Si", 0.9131, 0.7673, 0.8298], ["O", 0.2288, 0.2028, 0.1753], ["O", 0.8822, 0.6337, 0.1544], ["O", 0.6969, 0.4884, 0.7639], ["Hf", 0.1863, 0.1196, 0.6237], ["Si", 0.1425, 0.5516, 0.3987], ["Hf", 0.1258, 0.6143, 0.7051], ["O", 0.2668, 0.4968, 0.6699], ["O", 0.8619, 0.2224, 0.6742], ["O", 0.985, 0.0546, 0.3559], ["O", 0.4126, 0.8434, 0.4649], ["O", 0.5373, 0.8872, 0.6481], ["Si", 0.5736, 0.0877, 0.9869]]}, "structure_after_r2scan": {"lattice_angstrom": [[10.973, -0.239, -0.06], [-0.239, 10.902, 0.036], [-0.06, 0.036, 11.24]], "sites_fractional": [["O", 0.3321, 0.1969, 0.6643], ["Hf", 0.6451, 0.166, 0.3481], ["Hf", 0.3352, 0.7452, 0.9608], ["Hf", 0.5775, 0.3558, 0.0924], ["O", 0.3164, 0.9366, 0.2571], ["O", 0.0673, 0.1067, 0.7789], ["O", 0.13, 0.2803, 0.5883], ["Hf", 0.3414, 0.0533, 0.1153], ["Hf", 0.6388, 0.5978, 0.9153], ["Si", 0.5963, 0.3867, 0.7619], ["O", 0.8222, 0.8641, 0.7854], ["O", 0.6624, 0.518, 0.0735], ["Hf", 0.3597, 0.0327, 0.4028], ["Si", 0.0201, 0.4203, 0.9328], ["O", 0.248, 0.9765, 0.5373], ["O", 0.6382, 0.2522, 0.7348], ["O", 0.6779, 0.1929, 0.0485], ["O", 0.249, 0.8981, 0.0196], ["Hf", 0.345, 0.873, 0.6582], ["O", 0.0561, 0.5553, 0.9991], ["Si", 0.0983, 0.2166, 0.1177], ["Hf", 0.3794, 0.7432, 0.3079], ["O", 0.8383, 0.4836, 0.576], ["O", 0.4231, 0.8282, 0.8314], ["O", 0.9188, 0.0325, 0.92], ["O", 0.455, 0.3693, 0.4346], ["O", 0.0349, 0.4339, 0.7899], ["O", 0.4191, 0.396, 0.1529], ["O", 0.6048, 0.5856, 0.5317], ["Hf", 0.6168, 0.8826, 0.8079], ["O", 0.5185, 0.9899, 0.0823], ["O", 0.4734, 0.5942, 0.3142], ["Si", 0.9403, 0.1944, 0.3207], ["O", 0.6861, 0.2384, 0.5046], ["O", 0.4733, 0.4131, 0.6864], ["O", 0.7169, 0.0442, 0.6697], ["O", 0.6946, 0.011, 0.9371], ["Hf", 0.8258, 0.0698, 0.0703], ["O", 0.0424, 0.8234, 0.8762], ["O", 0.2225, 0.7432, 0.6528], ["O", 0.924, 0.2833, 0.4319], ["O", 0.6332, 0.3367, 0.2701], ["Hf", 0.8985, 0.9179, 0.4396], ["O", 0.2582, 0.0001, 0.7663], ["O", 0.0124, 0.5419, 0.3213], ["O", 0.0247, 0.273, 0.2266], ["Hf", 0.1042, 0.9947, 0.9281], ["O", 0.7424, 0.0012, 0.4062], ["O", 0.4511, 0.1527, 0.2644], ["Hf", 0.3436, 0.3168, 0.2923], ["O", 0.9327, 0.7674, 0.3502], ["O", 0.6498, 0.7081, 0.7584], ["Si", 0.7187, 0.1896, 0.6353], ["O", 0.5467, 0.397, 0.8983], ["O", 0.2832, 0.1941, 0.4323], ["O", 0.0811, 0.5326, 0.5376], ["O", 0.8111, 0.1657, 0.2453], ["O", 0.2229, 0.4254, 0.3871], ["O", 0.5085, 0.061, 0.8463], ["Hf", 0.7497, 0.6298, 0.6234], ["O", 0.7683, 0.9248, 0.1516], ["O", 0.0793, 0.306, 0.0022], ["O", 0.6289, 0.7752, 0.9716], ["O", 0.4207, 0.7526, 0.125], ["O", 0.8486, 0.6681, 0.9296], ["Hf", 0.8928, 0.0384, 0.7407], ["Hf", 0.6001, 0.4987, 0.3797], ["Hf", 0.6066, 0.8829, 0.479], ["Si", 0.9117, 0.5751, 0.0289], ["O", 0.4575, 0.6053, 0.9279], ["O", 0.2976, 0.3287, 0.8756], ["Hf", 0.3179, 0.3476, 0.5611], ["Si", 0.8981, 0.631, 0.2979], ["O", 0.2383, 0.1166, 0.9731], ["Hf", 0.362, 0.4812, 0.8236], ["O", 0.2224, 0.6641, 0.3646], ["Hf", 0.6041, 0.8389, 0.1341], ["O", 0.7656, 0.802, 0.5337], ["O", 0.9443, 0.6739, 0.7158], ["Hf", 0.3534, 0.1614, 0.8422], ["O", 0.4591, 0.1881, 0.0115], ["O", 0.5715, 0.8227, 0.3083], ["Hf", 0.9637, 0.3651, 0.582], ["O", 0.2364, 0.6157, 0.8615], ["O", 0.9841, 0.9857, 0.5943], ["O", 0.0337, 0.0811, 0.0928], ["O", 0.7667, 0.5776, 0.3403], ["O", 0.5321, 0.0534, 0.455], ["O", 0.8761, 0.4328, 0.9819], ["Si", 0.9162, 0.7606, 0.8283], ["O", 0.2347, 0.2009, 0.1763], ["O", 0.8898, 0.6388, 0.1521], ["O", 0.701, 0.4942, 0.765], ["Hf", 0.1591, 0.1029, 0.6253], ["Si", 0.1373, 0.5452, 0.4005], ["Hf", 0.1257, 0.6019, 0.7071], ["O", 0.2663, 0.4886, 0.6665], ["O", 0.8636, 0.2223, 0.6719], ["O", 0.989, 0.0616, 0.3596], ["O", 0.4089, 0.8404, 0.4647], ["O", 0.5332, 0.8874, 0.6455], ["Si", 0.576, 0.0943, 0.9781]]}, "run_times": ["r²SCAN and HSE06 on the channel in our DFT code, 2 runs (3 to 12 atoms): 17 to 235 s each on 16 vCPUs (AMD EPYC, Intel Xeon).", "melt, quench and vibrations of the glass with PET-MAD, 6 runs (102 atoms): 1,969 to 2,621 s each on 4 vCPUs (AMD EPYC).", "r²SCAN relaxation of the glass in our DFT code, 6 runs (102 atoms): 174 to 953 s each on 16 vCPUs (AMD EPYC, Intel Xeon).", "levels of the glass in our DFT code, once with HSE06 and twice with dielectric-dependent PBE0, 6 runs (102 atoms): 341 to 704 s each on 16 vCPUs (AMD EPYC, Intel Xeon).", "melt and quench of the film with PET-MAD, 16 runs (153 atoms): 991 to 2,753 s each on 4 vCPUs (AMD EPYC, Intel Xeon).", "relaxation of the sheet on the film with PET-MAD and D3, 16 runs (189 atoms): 344 to 737 s each on 4 vCPUs (AMD EPYC, Intel Xeon).", "r²SCAN+rVV10 relaxation of the stack in our DFT code, 16 runs (189 atoms): 135 to 258 s each on 16 vCPUs (AMD EPYC, Intel Xeon)."]}